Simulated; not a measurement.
{"series": "Responses to fields and strains: HfO2 with n Gd on cation sites and n Ta on cation sites, in a cell of 32 formula units, stress-free", "what_changes": "the number n", "about": "These values are gathered from the members' own records, and the series may have further members that aren't given here. A pair of members is compared in the methods that have both. The methods disagree on it if two put it in opposite orders, each by more than any stated margin, and it's otherwise too close to tell if one is within that margin. Signs are counted likewise. A percentage is null where the mean size is within the margin. Agreement between methods doesn't show that they're right.", "quantities": [{"quantity": "the polar phase's mean static permittivity", "methods_and_checks": ["DFT, for one domain at 0 K, from structures that the learned potential PET-MAD proposed. Each functional has its own relaxations. Against measurements, the static permittivity of stress-free cells in r²SCAN+rVV10 had errors of −31 to +145% (8 values) in HfO2 and its alloys and −11 to +27% (6 values) in ZrO2 and its alloys."], "members": [{"member": "n = 0 (Hf32O64)", "r²SCAN+rVV10": 20.9, "r²SCAN": 21.6, "PBEsol": 22.3, "LDA": 21.1, "HSE06": 20.8}, {"member": "n = 1 (Hf30GdTaO64)", "r²SCAN+rVV10": 21.4, "r²SCAN": 22.1, "PBEsol": 22.7, "LDA": 21.5, "HSE06": 21.3}, {"member": "n = 2 (Hf28Gd2Ta2O64)", "r²SCAN+rVV10": 21.9, "r²SCAN": 22.7, "PBEsol": 23.2, "LDA": 21.9, "HSE06": 21.8}, {"member": "n = 4 (Hf24Gd4Ta4O64)", "r²SCAN+rVV10": 23.0, "r²SCAN": 24.1, "PBEsol": 24.4, "LDA": 22.9, "HSE06": 23.4}], "agreement": {"margin": 0.2, "all methods": {"on_each_member's_sign": {"agree": 4, "disagree": 0}, "on_each_pair's_order": {"agree": 6, "disagree": 0}}, "r²SCAN against r²SCAN+rVV10": {"on_each_member's_sign": {"agree": 4, "disagree": 0}, "on_each_pair's_order": {"agree": 6, "disagree": 0}, "mean_difference": 0.825, "mean_absolute_difference_as_percent_of_the_mean_size": 3.8, "mean_absolute_difference_in_changes_between_members_as_percent_of_their_mean_size": 19.1}, "PBEsol against r²SCAN+rVV10": {"on_each_member's_sign": {"agree": 4, "disagree": 0}, "on_each_pair's_order": {"agree": 6, "disagree": 0}, "mean_difference": 1.35, "mean_absolute_difference_as_percent_of_the_mean_size": 6.2, "mean_absolute_difference_in_changes_between_members_as_percent_of_their_mean_size": 5.9}, "LDA against r²SCAN+rVV10": {"on_each_member's_sign": {"agree": 4, "disagree": 0}, "on_each_pair's_order": {"agree": 6, "disagree": 0}, "mean_difference": 0.05, "mean_absolute_difference_as_percent_of_the_mean_size": 0.5, "mean_absolute_difference_in_changes_between_members_as_percent_of_their_mean_size": 14.7}, "HSE06 against r²SCAN+rVV10": {"on_each_member's_sign": {"agree": 4, "disagree": 0}, "on_each_pair's_order": {"agree": 6, "disagree": 0}, "mean_difference": 0.025, "mean_absolute_difference_as_percent_of_the_mean_size": 0.8, "mean_absolute_difference_in_changes_between_members_as_percent_of_their_mean_size": 22.1}}}, {"quantity": "the polar phase's e33, in C/m²", "methods_and_checks": ["DFT, for one domain at 0 K, from structures that the learned potential PET-MAD proposed. Each functional has its own relaxations. Signs are for an axis along the polarisation, as counted from the fluorite structure. This quantity wasn't checked against measurements in HfO2 or ZrO2."], "members": [{"member": "n = 0 (Hf32O64)", "r²SCAN+rVV10": -1.4, "r²SCAN": -1.27, "PBEsol": -1.34, "LDA": -1.47, "HSE06": -1.3}, {"member": "n = 1 (Hf30GdTaO64)", "r²SCAN+rVV10": -1.45, "r²SCAN": -1.33, "PBEsol": -1.38, "LDA": -1.51, "HSE06": -1.35}, {"member": "n = 2 (Hf28Gd2Ta2O64)", "r²SCAN+rVV10": -1.48, "r²SCAN": -1.36, "PBEsol": -1.4, "LDA": -1.54, "HSE06": -1.36}, {"member": "n = 4 (Hf24Gd4Ta4O64)", "r²SCAN+rVV10": -1.71, "r²SCAN": -1.63, "PBEsol": -1.58, "LDA": -1.72, "HSE06": -1.66}], "agreement": {"margin": 0.015, "all methods": {"on_each_member's_sign": {"agree": 4, "disagree": 0}, "on_each_pair's_order": {"agree": 5, "disagree": 0, "too_close_to_tell": 1}}, "r²SCAN against r²SCAN+rVV10": {"on_each_member's_sign": {"agree": 4, "disagree": 0}, "on_each_pair's_order": {"agree": 6, "disagree": 0}, "mean_difference": 0.112, "mean_absolute_difference_as_percent_of_the_mean_size": 7.5, "mean_absolute_difference_in_changes_between_members_as_percent_of_their_mean_size": 15.6}, "PBEsol against r²SCAN+rVV10": {"on_each_member's_sign": {"agree": 4, "disagree": 0}, "on_each_pair's_order": {"agree": 6, "disagree": 0}, "mean_difference": 0.085, "mean_absolute_difference_as_percent_of_the_mean_size": 5.6, "mean_absolute_difference_in_changes_between_members_as_percent_of_their_mean_size": 22.9}, "LDA against r²SCAN+rVV10": {"on_each_member's_sign": {"agree": 4, "disagree": 0}, "on_each_pair's_order": {"agree": 6, "disagree": 0}, "mean_difference": -0.05, "mean_absolute_difference_as_percent_of_the_mean_size": 3.3, "mean_absolute_difference_in_changes_between_members_as_percent_of_their_mean_size": 18.8}, "HSE06 against r²SCAN+rVV10": {"on_each_member's_sign": {"agree": 4, "disagree": 0}, "on_each_pair's_order": {"agree": 5, "disagree": 0, "too_close_to_tell": 1}, "mean_difference": 0.0925, "mean_absolute_difference_as_percent_of_the_mean_size": 6.1, "mean_absolute_difference_in_changes_between_members_as_percent_of_their_mean_size": 21.9}}}, {"quantity": "the polar phase's d33 with its plane clamped, in pm/V", "methods_and_checks": ["DFT, for one domain at 0 K, from structures that the learned potential PET-MAD proposed. Each functional has its own relaxations. Signs are for an axis along the polarisation, as counted from the fluorite structure. This quantity wasn't checked against measurements in HfO2 or ZrO2."], "members": [{"member": "n = 0 (Hf32O64)", "r²SCAN+rVV10": -3.42, "r²SCAN": -3.1, "PBEsol": -3.42, "LDA": -3.64, "HSE06": -3.11}, {"member": "n = 1 (Hf30GdTaO64)", "r²SCAN+rVV10": -3.66, "r²SCAN": -3.33, "PBEsol": -3.62, "LDA": -3.84, "HSE06": -3.32}, {"member": "n = 2 (Hf28Gd2Ta2O64)", "r²SCAN+rVV10": -3.83, "r²SCAN": -3.49, "PBEsol": -3.76, "LDA": -4.0, "HSE06": -3.42}, {"member": "n = 4 (Hf24Gd4Ta4O64)", "r²SCAN+rVV10": -4.67, "r²SCAN": -4.43, "PBEsol": -4.44, "LDA": -4.71, "HSE06": -4.43}], "agreement": {"margin": 0.05, "all methods": {"on_each_member's_sign": {"agree": 4, "disagree": 0}, "on_each_pair's_order": {"agree": 6, "disagree": 0}}, "r²SCAN against r²SCAN+rVV10": {"on_each_member's_sign": {"agree": 4, "disagree": 0}, "on_each_pair's_order": {"agree": 6, "disagree": 0}, "mean_difference": 0.307, "mean_absolute_difference_as_percent_of_the_mean_size": 7.9, "mean_absolute_difference_in_changes_between_members_as_percent_of_their_mean_size": 7.9}, "PBEsol against r²SCAN+rVV10": {"on_each_member's_sign": {"agree": 4, "disagree": 0}, "on_each_pair's_order": {"agree": 6, "disagree": 0}, "mean_difference": 0.085, "mean_absolute_difference_as_percent_of_the_mean_size": 2.2, "mean_absolute_difference_in_changes_between_members_as_percent_of_their_mean_size": 18.4}, "LDA against r²SCAN+rVV10": {"on_each_member's_sign": {"agree": 4, "disagree": 0}, "on_each_pair's_order": {"agree": 6, "disagree": 0}, "mean_difference": -0.152, "mean_absolute_difference_as_percent_of_the_mean_size": 3.9, "mean_absolute_difference_in_changes_between_members_as_percent_of_their_mean_size": 14.0}, "HSE06 against r²SCAN+rVV10": {"on_each_member's_sign": {"agree": 4, "disagree": 0}, "on_each_pair's_order": {"agree": 6, "disagree": 0}, "mean_difference": 0.325, "mean_absolute_difference_as_percent_of_the_mean_size": 8.3, "mean_absolute_difference_in_changes_between_members_as_percent_of_their_mean_size": 13.8}}}, {"quantity": "the tetragonal phase's mean static permittivity", "methods_and_checks": ["DFT, for one domain at 0 K, from structures that the learned potential PET-MAD proposed. Each functional has its own relaxations. Against measurements, the static permittivity of stress-free cells in r²SCAN+rVV10 had errors of −31 to +145% (8 values) in HfO2 and its alloys and −11 to +27% (6 values) in ZrO2 and its alloys."], "members": [{"member": "n = 0 (Hf32O64)", "r²SCAN+rVV10": 79.6, "r²SCAN": 122.1, "PBEsol": 85.4, "LDA": 56.2, "HSE06": 81.3}, {"member": "n = 1 (Hf30GdTaO64)", "note": "In r²SCAN, PBEsol and HSE06 the tetragonal cell has distorted with the cell's own period, and only 53 to 73% of the Hf and Zr that could have eight bonds keep them. That can halve its permittivity. The other methods are in a less distorted form. In r²SCAN+rVV10 the tetragonal cell would deform if it were wholly free, so its permittivity is only that of a held cell. The other methods weren't tested for that. The tetragonal phase's ions don't respond linearly to fields of ±1 MV/cm in r²SCAN+rVV10, so its linear values may hold only for much smaller ones. The tetragonal phase's atoms moved further after its cell was relaxed, which leaves a stress of 0.8 GPa in r²SCAN+rVV10 and 1.0 GPa in PBEsol.", "PBEsol": 61.5, "LDA": 62.1, "HSE06": 47.3}, {"member": "n = 2 (Hf28Gd2Ta2O64)", "note": "In every method the tetragonal cell has distorted with the cell's own period, and only 36 to 61% of the Hf and Zr that could have eight bonds keep them. That can halve its permittivity.", "r²SCAN+rVV10": 42.7, "r²SCAN": 59.7, "PBEsol": 46.2, "LDA": 28.8, "HSE06": 34.7}, {"member": "n = 4 (Hf24Gd4Ta4O64)", "note": "In every method the tetragonal cell has distorted with the cell's own period, and only 33 to 71% of the Hf and Zr that could have eight bonds keep them. That can halve its permittivity.", "r²SCAN+rVV10": 38.9, "r²SCAN": 29.4, "PBEsol": 46.5, "LDA": 34.3, "HSE06": 31.9}]}, {"quantity": "the monoclinic phase's mean static permittivity", "methods_and_checks": ["DFT, for one domain at 0 K, from structures that the learned potential PET-MAD proposed. Each functional has its own relaxations. Against measurements, the static permittivity of stress-free cells in r²SCAN+rVV10 had errors of −31 to +145% (8 values) in HfO2 and its alloys and −11 to +27% (6 values) in ZrO2 and its alloys."], "members": [{"member": "n = 0 (Hf32O64)", "r²SCAN+rVV10": 17.3, "r²SCAN": 17.6, "PBEsol": 18.2, "LDA": 17.5, "HSE06": 17.0}, {"member": "n = 1 (Hf30GdTaO64)", "r²SCAN+rVV10": 17.6, "r²SCAN": 18.0, "PBEsol": 18.6, "LDA": 17.8, "HSE06": 17.3}, {"member": "n = 2 (Hf28Gd2Ta2O64)", "r²SCAN+rVV10": 18.0, "r²SCAN": 18.5, "PBEsol": 19.0, "LDA": 18.1, "HSE06": 17.8}, {"member": "n = 4 (Hf24Gd4Ta4O64)", "r²SCAN+rVV10": 18.7, "r²SCAN": 19.2, "PBEsol": 19.6, "LDA": 18.7, "HSE06": 18.5}], "agreement": {"margin": 0.2, "all methods": {"on_each_member's_sign": {"agree": 4, "disagree": 0}, "on_each_pair's_order": {"agree": 6, "disagree": 0}}, "r²SCAN against r²SCAN+rVV10": {"on_each_member's_sign": {"agree": 4, "disagree": 0}, "on_each_pair's_order": {"agree": 6, "disagree": 0}, "mean_difference": 0.425, "mean_absolute_difference_as_percent_of_the_mean_size": 2.4, "mean_absolute_difference_in_changes_between_members_as_percent_of_their_mean_size": 15.2}, "PBEsol against r²SCAN+rVV10": {"on_each_member's_sign": {"agree": 4, "disagree": 0}, "on_each_pair's_order": {"agree": 6, "disagree": 0}, "mean_difference": 0.95, "mean_absolute_difference_as_percent_of_the_mean_size": 5.3, "mean_absolute_difference_in_changes_between_members_as_percent_of_their_mean_size": 8.7}, "LDA against r²SCAN+rVV10": {"on_each_member's_sign": {"agree": 4, "disagree": 0}, "on_each_pair's_order": {"agree": 6, "disagree": 0}, "mean_difference": 0.125, "mean_absolute_difference_as_percent_of_the_mean_size": 0.7, "mean_absolute_difference_in_changes_between_members_as_percent_of_their_mean_size": 15.2}, "HSE06 against r²SCAN+rVV10": {"on_each_member's_sign": {"agree": 4, "disagree": 0}, "on_each_pair's_order": {"agree": 6, "disagree": 0}, "mean_difference": -0.25, "mean_absolute_difference_as_percent_of_the_mean_size": 1.4, "mean_absolute_difference_in_changes_between_members_as_percent_of_their_mean_size": 8.7}}}]}